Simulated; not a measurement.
{"material": "HfN on O-terminated diamond(001)", "family": "contacts to diamond", "design": {"semiconductor": "diamond", "face": "(001)", "contact": "HfN", "termination": "O"}, "name": "HfN on O-terminated diamond(001)", "semiconductor": "diamond", "semiconductor_face": "(001)", "contact": "HfN", "contact_structure": "rock salt", "contact_space_group": "Fm-3m", "spin": "none, so any magnetic order is left out", "terminating_element": "O", "segregated_element": null, "method": "Periodic cells of alternating semiconductor and contact, each with two interfaces and its own orientation of the contact, which takes the strain. The learned potential PET-MAD chose each cell's endings and arrangement. Our DFT code then relaxed all but the semiconductor's middle in r²SCAN (PAW, 480 eV). A barrier joins r²SCAN's Fermi level to the bulk's HSE06 band edges through the electrostatic potential in that middle, with spin–orbit coupling in the valence edge. It and the interface energy are means of the cell's two interfaces. The interface energy is against the bulk semiconductor and the strained contact, whose strain energy is the learned potential's, at the chemical potentials given, which are in the middle of any range that is left free, and against the pure element for any added atoms. That with no reservoir has each cell at the potentials that favour it least, of those that the two crystals allow. A relaxation has settled once its forces are under 0.12 eV/Å and the next step promises under 0.03 eV, or once they are under 0.35 eV/Å and two steps have gained under 0.03 eV.", "check_against_measurements": {"summary": "This method failed its comparison with measurements on such contacts. Against published hole barriers of 38 contacts on bare or terminated diamond, it was 0.62 eV off (root mean square), and 0.31 eV too high on average. The difference between two contacts or terminations was 0.66 eV off, which ties with the 0.67 eV of predicting none. Compounds and interface energies are unchecked. That comparison came before terminated faces were made to keep their order, and a rerun of most of those cases was no better. The calculated gap is 5.30 eV, against a measured 5.47 (as quoted by Baumann and Nemanich, Journal of Applied Physics 83, 2072, 1998). So these values are this method's, and aren't known to be a real contact's.", "properties": {}}, "notes": ["with one cell, the barrier is that of the arrangement found, and another search could give a different one", "the interface energy includes the added atoms' binding, against their own gas or crystal, so it can be negative", "every interface is clean and at 0 K; the search lets the outer 3 to 4 Å of each crystal mix, which for a reactive metal can take up most or all of the contact, as that may be only 11 Å thick", "the search is short and can miss the lowest arrangement, and the barriers have no image lowering or band bending", "the k-mesh is shifted to leave out the zone's centre, so states at a band's very edge aren't sampled; a negative barrier means that the Fermi level lies in the band, and its size is rough", "VASP supplied the band edges' small steps from the k-mesh to the true extrema, and the spin–orbit shift", "each face has one terminating atom for each of its outer atoms, and the search favoured arrangements that keep that layer on it under the contact"], "electron_barrier_eV": 3.8, "hole_barrier_eV": 1.5, "hse06_band_gap_eV": 5.3, "interface_energy_J_per_m2": -4.91, "interface_energy_with_no_reservoir_J_per_m2": -4.91, "values_are": "means over the cells", "cells_without_a_result": 0, "barrier_standard_error_eV": 0.52, "barrier_standard_error_is": "from the 0.52 eV by which such a contact's cells usually scatter", "chemical_potentials_against_the_elements_eV": {"C": 0.0, "Hf": -1.88, "N": -1.88}, "cells": [{"contact_face": "(100)", "contact_strains_percent": [-0.5, -0.5], "area_angstrom2": 50.7, "formula": "C144Hf30N30O16", "electron_barrier_eV": 3.8, "hole_barrier_eV": 1.5, "interface_energy_J_per_m2": -4.91, "k_mesh": [4, 4, 1], "largest_force_eV_per_angstrom": 0.34, "relaxation_settled": true, "thickest_mixed_layer_angstrom": 0.0, "contact_atoms": 60, "contact_atoms_over_3.6_angstrom_from_the_semiconductors": 50, "structure_from_the_learned_potential": {"lattice_angstrom": [[5.035, 5.035, 0.0], [-5.035, 5.035, 0.0], [-0.331, 4.434, 33.305]], "species": ["N", "N", "N", "N", "N", "Hf", "Hf", "Hf", "Hf", "Hf", "N", "N", "N", "N", "N", "Hf", "Hf", "Hf", "Hf", "Hf", "O", "O", "O", "O", "O", "O", "O", "O", "C", "C", "C", "C", "C", "C", "C", "C", "C", "C", "C", "C", "C", "C", "C", "C", "C", "C", "C", "C", "C", "C", "C", "C", "C", "C", "C", "C", "C", "C", "C", "C", "C", "C", "C", "C", "C", "C", "C", "C", "C", "C", "C", "C", "C", "C", "C", "C", "C", "C", "C", "C", "C", "C", "C", "C", "C", "C", "C", "C", "C", "C", "C", "C", "C", "C", "C", "C", "C", "C", "C", "C", "C", "C", "C", "C", "C", "C", "C", "C", "C", "C", "C", "C", "C", "C", "C", "C", "C", "C", "C", "C", "C", "C", "C", "C", "C", "C", "C", "C", "C", "C", "C", "C", "C", "C", "C", "C", "C", "C", "C", "C", "C", "C", "C", "C", "C", "C", "C", "C", "C", "C", "C", "C", "C", "C", "C", "C", "C", "C", "C", "C", "C", "C", "C", "C", "C", "C", "C", "C", "C", "C", "C", "C", "O", "O", "O", "O", "O", "O", "O", "O", "Hf", "Hf", "Hf", "Hf", "Hf", "N", "N", "N", "N", "N", "Hf", "Hf", "Hf", "Hf", "Hf", "N", "N", "N", "N", "N", "N", "N", "N", "N", "N", "Hf", "Hf", "Hf", "Hf", "Hf", "N", "N", "N", "N", "N", "Hf", "Hf", "Hf", "Hf", "Hf"], "cartesian_positions_angstrom": [[-1.255, 6.3, -12.786], [-0.25, 9.319, -12.748], [1.765, 5.297, -12.752], [-2.261, 3.28, -12.747], [0.759, 2.268, -12.746], [2.773, 3.267, -12.692], [-0.249, 4.298, -12.69], [-3.26, 5.291, -12.667], [0.75, 7.306, -12.669], [-1.256, 1.263, -12.653], [2.753, 3.302, -10.615], [-0.235, 4.269, -10.615], [0.826, 7.291, -10.59], [-3.329, 5.315, -10.585], [-1.256, 1.264, -10.576], [0.877, 2.208, -9.948], [1.647, 5.356, -9.941], [-2.156, 3.288, -9.906], [-0.364, 9.307, -9.902], [-1.258, 6.292, -9.655], [-2.248, 4.873, -8.445], [-0.267, 7.712, -8.444], [2.798, 4.845, -8.425], [-0.258, 2.713, -8.426], [-2.672, 7.316, -8.342], [0.17, 5.268, -8.341], [2.304, 7.421, -8.253], [-4.797, 5.156, -8.254], [-1.993, 4.984, -7.089], [-0.507, 7.601, -7.088], [3.028, 5.004, -7.08], [-0.486, 2.549, -7.084], [-2.151, 7.508, -7.041], [-0.348, 5.076, -7.041], [-2.124, 2.487, -7.017], [4.665, 5.065, -7.017], [-0.054, 3.786, -6.25], [2.594, 3.765, -6.245], [-2.429, 3.766, -6.238], [2.606, 6.276, -6.235], [-0.084, 1.278, -6.236], [-0.094, 8.82, -6.231], [-2.424, 6.262, -6.24], [-0.086, 6.321, -6.244], [1.257, 8.81, -5.426], [1.256, 6.292, -5.423], [1.268, 3.766, -5.415], [-3.774, 6.276, -5.426], [-1.251, 6.286, -5.258], [-1.244, 3.778, -5.277], [3.77, 3.772, -5.254], [-1.255, 1.264, -5.261], [1.266, 2.501, -4.496], [1.265, 7.553, -4.497], [1.253, 5.03, -4.494], [-3.783, 5.026, -4.493], [-1.26, 7.547, -4.406], [-1.258, 5.023, -4.407], [-1.258, 2.523, -4.409], [3.776, 5.043, -4.406], [0.0, 0.0, -3.561], [0.0, 2.518, -3.561], [-2.518, 2.518, -3.561], [-2.518, 5.036, -3.561], [2.518, 2.518, -3.561], [2.518, 5.036, -3.561], [0.0, 5.036, -3.561], [0.0, 7.553, -3.561], [0.0, 1.259, -2.67], [0.0, 3.777, -2.67], [-2.518, 3.777, -2.67], [-2.518, 6.294, -2.67], [2.518, 3.777, -2.67], [2.518, 6.294, -2.67], [0.0, 6.294, -2.67], [0.0, 8.812, -2.67], [-3.777, 3.777, -1.78], [1.259, 1.259, -1.78], [-1.259, 1.259, -1.78], [-1.259, 3.777, -1.78], [-1.259, 6.294, -1.78], [3.777, 3.777, -1.78], [1.259, 3.777, -1.78], [1.259, 6.294, -1.78], [-3.777, 5.036, -0.89], [1.259, 2.518, -0.89], [-1.259, 2.518, -0.89], [-1.259, 5.036, -0.89], [-1.259, 7.553, -0.89], [3.777, 5.036, -0.89], [1.259, 5.036, -0.89], [1.259, 7.553, -0.89], [-2.518, 2.518, 0.0], [-2.518, 5.036, 0.0], [0.0, 0.0, 0.0], [0.0, 2.518, 0.0], [0.0, 5.036, 0.0], [0.0, 7.553, 0.0], [2.518, 2.518, 0.0], [2.518, 5.036, 0.0], [-2.518, 3.777, 0.89], [-2.518, 6.294, 0.89], [0.0, 1.259, 0.89], [0.0, 3.777, 0.89], [0.0, 6.294, 0.89], [0.0, 8.812, 0.89], [2.518, 3.777, 0.89], [2.518, 6.294, 0.89], [-1.259, 1.259, 1.78], [-1.259, 3.777, 1.78], [-3.777, 3.777, 1.78], [1.259, 1.259, 1.78], [1.259, 3.777, 1.78], [1.259, 6.294, 1.78], [-1.259, 6.294, 1.78], [3.777, 3.777, 1.78], [-1.259, 2.518, 2.67], [-1.259, 5.036, 2.67], [-3.777, 5.036, 2.67], [1.259, 2.518, 2.67], [1.259, 5.036, 2.67], [1.259, 7.553, 2.67], [-1.259, 7.553, 2.67], [3.777, 5.036, 2.67], [0.0, 0.0, 3.561], [0.0, 2.518, 3.561], [-2.518, 2.518, 3.561], [-2.518, 5.036, 3.561], [2.518, 2.518, 3.561], [2.518, 5.036, 3.561], [0.0, 5.036, 3.561], [0.0, 7.553, 3.561], [-2.527, 6.295, 4.445], [-2.532, 3.775, 4.447], [2.508, 6.292, 4.446], [0.01, 3.776, 4.448], [0.003, 8.813, 4.45], [0.009, 6.297, 4.453], [2.511, 3.777, 4.454], [0.01, 1.259, 4.452], [-1.266, 6.296, 5.292], [-1.266, 3.778, 5.284], [3.77, 6.296, 5.293], [3.778, 3.775, 5.306], [-3.767, 6.296, 5.386], [1.26, 3.778, 5.387], [1.27, 6.3, 5.388], [-3.786, 3.778, 5.386], [-1.266, 5.034, 6.138], [-1.269, 2.52, 6.144], [-1.258, 7.551, 6.163], [3.778, 5.042, 6.161], [1.264, 5.041, 6.308], [1.254, 2.517, 6.314], [-3.774, 5.034, 6.319], [1.265, 7.56, 6.322], [-0.088, 5.029, 7.09], [-0.098, 2.501, 7.099], [-2.43, 5.032, 7.136], [4.955, 5.033, 7.139], [-0.075, 7.529, 7.139], [-2.429, 2.536, 7.152], [-2.436, 7.562, 7.145], [2.606, 5.039, 7.156], [-0.357, 3.761, 7.878], [-2.121, 6.301, 7.925], [-0.386, 8.789, 7.932], [2.908, 6.319, 7.946], [-0.485, 6.245, 7.958], [-0.473, 1.257, 7.984], [-2.002, 3.798, 7.997], [3.021, 3.793, 8.003], [0.374, 3.717, 9.033], [-2.636, 6.355, 9.193], [0.168, 8.737, 9.184], [2.295, 6.39, 9.221], [-0.133, 1.276, 9.284], [-0.218, 6.106, 9.315], [-2.252, 3.865, 9.359], [2.807, 3.886, 9.386], [1.245, 4.914, 10.305], [-1.723, 5.636, 10.78], [-2.602, 2.652, 10.927], [-0.726, 8.756, 10.931], [0.445, 1.716, 11.048], [-0.617, 3.665, 11.503], [-3.648, 4.718, 11.512], [0.493, 6.783, 11.511], [3.479, 5.715, 11.538], [2.474, 2.52, 11.554], [0.43, 6.689, 13.582], [-0.564, 3.706, 13.6], [3.42, 5.692, 13.611], [2.443, 2.681, 13.625], [-3.602, 4.688, 13.617], [0.425, 1.675, 13.651], [-0.585, 8.716, 13.667], [-2.594, 2.682, 13.66], [-1.578, 5.687, 13.707], [1.432, 4.688, 13.749], [2.444, 2.672, 15.928], [-3.6, 4.692, 15.914], [0.428, 6.709, 15.917], [-0.579, 3.68, 15.917], [3.453, 5.702, 15.914], [-2.595, 2.678, 16.015], [1.432, 4.693, 16.029], [0.427, 1.671, 16.014], [-0.582, 8.719, 16.015], [-1.583, 5.695, 16.023], [0.43, 1.672, 18.31], [-0.576, 8.718, 18.307], [-1.586, 5.7, 18.326], [-2.594, 2.678, 18.305], [1.434, 4.69, 18.33], [0.427, 6.704, 18.215], [-0.581, 3.684, 18.216], [3.448, 5.699, 18.205], [2.442, 2.677, 18.217], [-3.602, 4.694, 18.207]]}, "structure_relaxed_in_r2scan": {"lattice_angstrom": [[5.035, 5.035, 0.0], [-5.035, 5.035, 0.0], [-0.311, 4.47, 33.257]], "species": ["N", "N", "N", "N", "N", "Hf", "Hf", "Hf", "Hf", "Hf", "N", "N", "N", "N", "N", "Hf", "Hf", "Hf", "Hf", "Hf", "O", "O", "O", "O", "O", "O", "O", "O", "C", "C", "C", "C", "C", "C", "C", "C", "C", "C", "C", "C", "C", "C", "C", "C", "C", "C", "C", "C", "C", "C", "C", "C", "C", "C", "C", "C", "C", "C", "C", "C", "C", "C", "C", "C", "C", "C", "C", "C", "C", "C", "C", "C", "C", "C", "C", "C", "C", "C", "C", "C", "C", "C", "C", "C", "C", "C", "C", "C", "C", "C", "C", "C", "C", "C", "C", "C", "C", "C", "C", "C", "C", "C", "C", "C", "C", "C", "C", "C", "C", "C", "C", "C", "C", "C", "C", "C", "C", "C", "C", "C", "C", "C", "C", "C", "C", "C", "C", "C", "C", "C", "C", "C", "C", "C", "C", "C", "C", "C", "C", "C", "C", "C", "C", "C", "C", "C", "C", "C", "C", "C", "C", "C", "C", "C", "C", "C", "C", "C", "C", "C", "C", "C", "C", "C", "C", "C", "C", "C", "C", "C", "C", "C", "O", "O", "O", "O", "O", "O", "O", "O", "Hf", "Hf", "Hf", "Hf", "Hf", "N", "N", "N", "N", "N", "Hf", "Hf", "Hf", "Hf", "Hf", "N", "N", "N", "N", "N", "N", "N", "N", "N", "N", "Hf", "Hf", "Hf", "Hf", "Hf", "N", "N", "N", "N", "N", "Hf", "Hf", "Hf", "Hf", "Hf"], "cartesian_positions_angstrom": [[-1.254, 6.298, -12.771], [-0.252, 9.318, -12.735], [1.762, 5.295, -12.751], [-2.262, 3.275, -12.735], [0.758, 2.267, -12.744], [2.772, 3.269, -12.661], [-0.25, 4.291, -12.66], [-3.267, 5.288, -12.642], [0.754, 7.307, -12.638], [-1.256, 1.262, -12.633], [2.754, 3.292, -10.588], [-0.233, 4.27, -10.588], [0.801, 7.276, -10.562], [-3.312, 5.32, -10.56], [-1.258, 1.261, -10.552], [0.87, 2.186, -9.915], [1.654, 5.372, -9.908], [-2.137, 3.296, -9.903], [-0.377, 9.297, -9.902], [-1.257, 6.295, -9.699], [-2.22, 4.877, -8.444], [-0.288, 7.71, -8.446], [2.789, 4.834, -8.41], [-0.265, 2.712, -8.411], [-2.683, 7.319, -8.339], [0.173, 5.272, -8.336], [2.304, 7.43, -8.261], [-4.817, 5.158, -8.26], [-1.987, 4.991, -7.09], [-0.524, 7.592, -7.091], [3.017, 4.998, -7.07], [-0.495, 2.544, -7.072], [-2.161, 7.51, -7.045], [-0.351, 5.084, -7.042], [-2.129, 2.487, -7.022], [4.65, 5.065, -7.022], [-0.066, 3.789, -6.25], [2.578, 3.76, -6.242], [-2.435, 3.77, -6.247], [2.598, 6.273, -6.241], [-0.071, 1.274, -6.237], [-0.083, 8.817, -6.248], [-2.434, 6.269, -6.244], [-0.07, 6.322, -6.238], [1.259, 8.809, -5.426], [1.267, 6.296, -5.423], [1.254, 3.773, -5.421], [-3.769, 6.291, -5.427], [-1.255, 6.292, -5.263], [-1.256, 3.782, -5.264], [3.774, 3.769, -5.264], [-1.256, 1.259, -5.261], [1.265, 2.513, -4.496], [1.266, 7.55, -4.5], [1.252, 5.035, -4.498], [-3.784, 5.036, -4.503], [-1.262, 7.55, -4.409], [-1.256, 5.036, -4.408], [-1.258, 2.519, -4.409], [3.776, 5.033, -4.41], [0.0, 0.0, -3.561], [0.0, 2.518, -3.561], [-2.518, 2.518, -3.561], [-2.518, 5.036, -3.561], [2.518, 2.518, -3.561], [2.518, 5.036, -3.561], [0.0, 5.036, -3.561], [0.0, 7.553, -3.561], [0.0, 1.259, -2.67], [0.0, 3.777, -2.67], [-2.518, 3.777, -2.67], [-2.518, 6.294, -2.67], [2.518, 3.777, -2.67], [2.518, 6.294, -2.67], [0.0, 6.294, -2.67], [0.0, 8.812, -2.67], [-3.777, 3.777, -1.78], [1.259, 1.259, -1.78], [-1.259, 1.259, -1.78], [-1.259, 3.777, -1.78], [-1.259, 6.294, -1.78], [3.777, 3.777, -1.78], [1.259, 3.777, -1.78], [1.259, 6.294, -1.78], [-3.777, 5.036, -0.89], [1.259, 2.518, -0.89], [-1.259, 2.518, -0.89], [-1.259, 5.036, -0.89], [-1.259, 7.553, -0.89], [3.777, 5.036, -0.89], [1.259, 5.036, -0.89], [1.259, 7.553, -0.89], [-2.518, 2.518, 0.0], [-2.518, 5.036, 0.0], [0.0, 0.0, 0.0], [0.0, 2.518, 0.0], [0.0, 5.036, 0.0], [0.0, 7.553, 0.0], [2.518, 2.518, 0.0], [2.518, 5.036, 0.0], [-2.518, 3.777, 0.89], [-2.518, 6.294, 0.89], [0.0, 1.259, 0.89], [0.0, 3.777, 0.89], [0.0, 6.294, 0.89], [0.0, 8.812, 0.89], [2.518, 3.777, 0.89], [2.518, 6.294, 0.89], [-1.259, 1.259, 1.78], [-1.259, 3.777, 1.78], [-3.777, 3.777, 1.78], [1.259, 1.259, 1.78], [1.259, 3.777, 1.78], [1.259, 6.294, 1.78], [-1.259, 6.294, 1.78], [3.777, 3.777, 1.78], [-1.259, 2.518, 2.67], [-1.259, 5.036, 2.67], [-3.777, 5.036, 2.67], [1.259, 2.518, 2.67], [1.259, 5.036, 2.67], [1.259, 7.553, 2.67], [-1.259, 7.553, 2.67], [3.777, 5.036, 2.67], [0.0, 0.0, 3.561], [0.0, 2.518, 3.561], [-2.518, 2.518, 3.561], [-2.518, 5.036, 3.561], [2.518, 2.518, 3.561], [2.518, 5.036, 3.561], [0.0, 5.036, 3.561], [0.0, 7.553, 3.561], [-2.528, 6.294, 4.452], [-2.53, 3.776, 4.451], [2.514, 6.294, 4.448], [0.01, 3.777, 4.446], [0.006, 8.812, 4.455], [0.014, 6.297, 4.453], [2.51, 3.775, 4.452], [0.01, 1.258, 4.453], [-1.262, 6.293, 5.293], [-1.262, 3.776, 5.286], [3.774, 6.292, 5.297], [3.776, 3.774, 5.306], [-3.769, 6.294, 5.395], [1.261, 3.783, 5.388], [1.273, 6.299, 5.391], [-3.783, 3.772, 5.396], [-1.268, 5.032, 6.136], [-1.264, 2.518, 6.14], [-1.259, 7.547, 6.161], [3.781, 5.038, 6.158], [1.264, 5.042, 6.31], [1.258, 2.522, 6.31], [-3.765, 5.031, 6.322], [1.26, 7.552, 6.329], [-0.082, 5.028, 7.087], [-0.083, 2.505, 7.095], [-2.431, 5.034, 7.145], [4.968, 5.04, 7.135], [-0.074, 7.538, 7.147], [-2.434, 2.536, 7.143], [-2.443, 7.564, 7.149], [2.602, 5.042, 7.149], [-0.354, 3.763, 7.874], [-2.118, 6.304, 7.935], [-0.377, 8.802, 7.936], [2.903, 6.321, 7.935], [-0.484, 6.24, 7.96], [-0.482, 1.265, 7.968], [-1.994, 3.793, 7.995], [3.036, 3.8, 7.993], [0.4, 3.729, 9.019], [-2.61, 6.365, 9.218], [0.179, 8.745, 9.186], [2.298, 6.394, 9.21], [-0.154, 1.283, 9.272], [-0.219, 6.085, 9.313], [-2.233, 3.869, 9.353], [2.825, 3.911, 9.37], [1.268, 4.904, 10.307], [-1.686, 5.661, 10.819], [-2.591, 2.662, 10.901], [-0.707, 8.806, 10.929], [0.493, 1.753, 10.999], [-0.581, 3.709, 11.483], [-3.63, 4.758, 11.489], [0.519, 6.806, 11.488], [3.502, 5.749, 11.519], [2.484, 2.584, 11.532], [0.451, 6.726, 13.554], [-0.549, 3.738, 13.572], [3.444, 5.731, 13.588], [2.464, 2.717, 13.598], [-3.589, 4.719, 13.592], [0.443, 1.71, 13.66], [-0.565, 8.751, 13.663], [-2.575, 2.719, 13.665], [-1.566, 5.725, 13.694], [1.45, 4.727, 13.759], [2.459, 2.705, 15.906], [-3.584, 4.728, 15.897], [0.441, 6.746, 15.9], [-0.565, 3.716, 15.898], [3.471, 5.735, 15.901], [-2.574, 2.706, 15.986], [1.445, 4.728, 15.999], [0.448, 1.712, 15.982], [-0.569, 8.754, 15.985], [-1.563, 5.729, 15.987], [0.447, 1.702, 18.289], [-0.556, 8.752, 18.283], [-1.57, 5.733, 18.295], [-2.578, 2.714, 18.284], [1.454, 4.725, 18.307], [0.451, 6.733, 18.21], [-0.561, 3.72, 18.207], [3.464, 5.734, 18.203], [2.464, 2.711, 18.206], [-3.586, 4.726, 18.203]]}}], "run_times": ["structure search with the learned potential PET-MAD (220 atoms): 1,876 s on 16 vCPUs (Intel Xeon).", "r²SCAN relaxation in our DFT code (220 atoms): 328 s on 16 vCPUs (AMD EPYC).", "r²SCAN single point in our DFT code (220 atoms): 1,128 s on 16 vCPUs (Intel Xeon)."]}